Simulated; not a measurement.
{"formula": "C13H10ClNO", "space_group": "P-1", "property": "relaxed structure and formation energy", "method": {"name": "r²SCAN+rVV10", "program": "dft", "known_error": "On molecular and organic crystals with hydrogen in our tests, none with a Hubbard U, it put 14 formation energies 0.1 eV per atom below their measured enthalpies, and made volumes 5% too small, on average. Its competing phases and elements may have used any of our builds. Put on one zero, their energies agreed within 0.13 meV per atom in nine of ten, but about one magnetic run in fifty ended in another state."}, "notes": ["The hull is built from a list of measured and predicted phases of these elements, in the same method. Most of those were relaxed by a learned potential and then loosely by DFT, which in a few left the potential's cell as it was.", "The formation energy leaves out zero-point energy, which matters with so much hydrogen, and in our tests those of compounds rich in N–H bonds lay 0.06 to 0.19 eV per atom below their measured enthalpies.", "The cohesive energy is relative to free atoms, and not to free molecules.", "An organic compound can lie far above the hull and still keep, since its bonds change only over high barriers.", "The groups are judged by their atoms' distances, and leave out bonds to metals.", "A label such as C1 counts that element's sites, in the structure's order.", "The formation energy is relative to graphite, H₂ molecules, O₂ molecules, N₂ molecules and Cl₂ molecules.", "Our list of phases has no other structure of this formula, so none was compared.", "In a crystal of molecules, the gap in r²SCAN+rVV10 was typically 35 to 45% narrower than by G₀W₀ in our tests."], "values": {"formation_energy_eV_per_atom": -0.111, "energy_above_hull_meV_per_atom": 224, "cohesive_energy_eV_per_atom": 5.21, "band_gap_eV": 3.26, "gap_is_direct": true, "least_direct_gap_eV": 3.26, "density_g_per_cm3": 1.53, "volume_Å3_per_atom": 9.69, "magnetic_order": "none", "covalent_groups_of_non_metals_per_formula_unit": {"C13H10ClNO": 1}, "dimensions_of_bonding": 0, "is_polar": false, "nearest_neighbours_Å": {"H–N": 1.02, "C–H": 1.08, "C–O": 1.23, "C–C": 1.39, "C–Cl": 1.74}, "neighbours": {"C1, C2, C3, C5, C6, C7, C8, C9 and C10": "1 H at 1.08 Å and 2 C at 1.39 to 1.40 Å (C–C–C 119 to 121°)", "C4": "2 C at 1.40 Å and 1 N at 1.41 Å", "C11": "3 C (2 at 1.40 and 1 at 1.49 Å)", "C12": "2 C at 1.39 Å (122° apart) and 1 Cl at 1.74 Å", "C13": "1 O at 1.23 Å, 1 N at 1.36 Å and 1 C at 1.49 Å", "H1, H3, H4, H5, H6, H7, H8, H9 and H10": "1 C at 1.08 Å", "H2": "1 N at 1.02 Å, facing 1 O at 2.22 Å (N–H···O 155°)", "O": "1 C at 1.23 Å", "N": "1 H at 1.02 Å and 2 C at 1.36 and 1.41 Å (C–N–C 127°)", "Cl": "1 C at 1.74 Å"}, "lowest_mixture_of_other_formulas": [{"formula": "C", "share_of_atoms": 0.462}, {"formula": "NH4Cl", "space_group": "P-43m", "share_of_atoms": 0.231, "formation_energy_eV_per_atom": -0.706, "structure_is_from": "the Materials Project"}, {"formula": "CH4", "space_group": "I-43m", "share_of_atoms": 0.192, "formation_energy_eV_per_atom": -0.258, "structure_is_from": "the Materials Project"}, {"formula": "H2O", "space_group": "R-3", "share_of_atoms": 0.115, "formation_energy_eV_per_atom": -1.067, "structure_is_from": "the Materials Project"}], "energy_above_that_mixture_meV_per_atom": 224}, "structure": {"cell": {"a": 5.384, "b": 7.337, "c": 13.601, "alpha": 106.96, "beta": 100.92, "gamma": 90.04}, "sites": [["C", "2i", 0.016, 0.2269, 0.1478], ["C", "2i", 0.078, 0.6775, 0.6785], ["C", "2i", 0.1426, 0.6894, 0.784], ["C", "2i", 0.1484, 0.2516, 0.3604], ["C", "2i", 0.2068, 0.1756, 0.6618], ["C", "2i", 0.2095, 0.1722, 0.7634], ["C", "2i", 0.2413, 0.157, 0.187], ["C", "2i", 0.3098, 0.1692, 0.2926], ["C", "2i", 0.3732, 0.6643, 0.1803], ["C", "2i", 0.377, 0.6641, 0.2825], ["C", "2i", 0.4137, 0.257, 0.638], ["C", "2i", 0.4189, 0.2534, 0.8413], ["C", "2i", 0.4253, 0.2592, 0.5298], ["H", "2i", 0.0362, 0.7848, 0.9349], ["H", "2i", 0.0408, 0.2772, 0.5002], ["H", "2i", 0.0428, 0.1108, 0.6014], ["H", "2i", 0.0523, 0.106, 0.782], ["H", "2i", 0.2052, 0.618, 0.626], ["H", "2i", 0.2118, 0.6012, 0.1183], ["H", "2i", 0.2176, 0.6004, 0.3012], ["H", "2i", 0.3184, 0.633, 0.8125], ["H", "2i", 0.3658, 0.0898, 0.1347], ["H", "2i", 0.4836, 0.1124, 0.3219], ["O", "2i", 0.3709, 0.737, 0.4985], ["N", "2i", 0.1956, 0.2578, 0.4665], ["Cl", "2i", 0.419, 0.249, 0.9682]], "relaxed_in": "r²SCAN+rVV10", "before_relaxation": {"source": "a measured one from the Crystallography Open Database", "space_group": "P-1", "cell": {"a": 5.393, "b": 7.768, "c": 13.783, "alpha": 105.89, "beta": 100.85, "gamma": 90.02}, "sites": [["C", "2i", 0.0263, 0.228, 0.1528], ["C", "2i", 0.0711, 0.678, 0.6782], ["C", "2i", 0.1304, 0.6886, 0.7817], ["C", "2i", 0.1471, 0.2482, 0.3608], ["C", "2i", 0.2087, 0.1741, 0.6613], ["C", "2i", 0.2129, 0.172, 0.7616], ["C", "2i", 0.2437, 0.1557, 0.192], ["C", "2i", 0.3063, 0.1652, 0.2956], ["C", "2i", 0.3854, 0.6601, 0.1847], ["C", "2i", 0.39, 0.6608, 0.2854], ["C", "2i", 0.4077, 0.2575, 0.6368], ["C", "2i", 0.4155, 0.2554, 0.8374], ["C", "2i", 0.4187, 0.2573, 0.529], ["H", "2i", 0.0144, 0.7794, 0.9169], ["H", "2i", 0.0602, 0.2567, 0.4937], ["H", "2i", 0.0721, 0.1194, 0.6098], ["H", "2i", 0.0809, 0.1151, 0.7777], ["H", "2i", 0.1771, 0.6216, 0.6346], ["H", "2i", 0.2506, 0.6037, 0.1328], ["H", "2i", 0.2558, 0.6058, 0.3013], ["H", "2i", 0.2766, 0.6392, 0.8076], ["H", "2i", 0.3494, 0.0999, 0.1482], ["H", "2i", 0.4534, 0.1167, 0.3213], ["O", "2i", 0.3785, 0.7392, 0.4985], ["N", "2i", 0.1914, 0.2545, 0.4664], ["Cl", "2i", 0.4201, 0.2509, 0.9632]]}}, "measured": ["Measured at 298 K: a = 5.393 Å, b = 7.768 Å, c = 13.783 Å, α = 105.89°, β = 100.85° and γ = 90.02° (Rodrigues et al., Acta Crystallographica E, 2011; COD 2232583). The relaxed volume is 7.5% smaller. In the measured cell, the relaxed fractional coordinates put every atom but H within 0.10 Å of its measured place, and every H within 0.26 Å. A measured place of H is often rough, above all where it was found with X-rays, which hardly see H and put it too near the atom that it is bonded to."], "notes_on_the_results": {"notes": ["DFT reaches this structure both by itself and after a learned potential has taken the relaxation's first steps. No distortion of lower symmetry was looked for, except any that an order of spins or orbitals brings, so the crystal may be unstable against one.", "Its volume ends 8% smaller than in the measured structure from which it began. The calculation leaves out thermal and zero-point expansion.", "The strongest bonds, judged by their lengths, form separate C₁₃H₁₀ONCl groups, and the shortest contact between those is H–O at 2.22 Å. Between atoms other than H it is O–N at 3.17 Å.", "No moments survive from a start with parallel spins.", "The band gap is direct, at Γ. The conduction bands are as low at a point near k = (−0.43, 0.1, 0.09), to within 0.01 eV. Here k is in the reciprocal axes of the conventional cell."]}, "run_times": {"relaxation_and_ground_state": ["The learned potential PET-MAD, first guess at the structure, which DFT may not use (52 atoms): 23 s on 4 vCPUs (Intel Xeon).", "r²SCAN+rVV10 single point, 2 runs (52 atoms, 20 k-points, spin-polarised): 12 to 13 s each on 16 vCPUs (AMD EPYC).", "r²SCAN+rVV10 relaxation, 4 runs (52 atoms): from 10 s (24 k-points, 2 steps) to 33 s (16 k-points, 10 steps) on 16 vCPUs (AMD EPYC), summing to 98 s.", "r²SCAN+rVV10 single point with band energies, 3 runs (52 atoms, 24 k-points): from 10 s (bands at 22 k-points) to 20 s (bands at 109 k-points) on 16 vCPUs (AMD EPYC), summing to 42 s.", "Together these used 46 vCPU-minutes."]}}